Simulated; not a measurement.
{"formula": "SrPdCl6", "space_group": "R-3m", "property": "band gap", "method": {"name": "HSE06, without phonons or spin–orbit coupling, but for the values that name the coupling", "program": "dft", "known_error": "We have no test on such crystals, and in our tests on nine compounds of Pd, Pt or Ir without moments, none an oxide, fluoride or chloride, HSE06 missed the measured gap by 0.3 eV on average, either way."}, "notes": ["Coordinates of k are in the reciprocal axes of the conventional cell."], "caution": "The crystal's structure or ground state is in some doubt; see the notes after the results.", "values": {"band_gap_eV": 1.75, "gap_type": "indirect, but nearly direct", "valence_top_at": "Γ", "conduction_bottom_at": "zone-boundary point k = (0, 1, 0.5)", "least_direct_gap_eV": 1.77, "least_direct_gap_at": "Γ", "band_gap_with_spin_orbit_eV": 1.75}, "structure": {"cell": {"a": 9.48, "c": 7.606}, "sites": [["Sr", "3a", 0, 0, 0], ["Pd", "3b", 0, 0, 0.5], ["Cl", "18h", 0.1136, 0.8864, 0.6817]], "relaxed_in": "r²SCAN+rVV10", "starting_structure": "a calculated one, made by putting other elements into a structure from the Materials Project or the Crystallography Open Database and relaxing it with the learned potential PET-OMat"}, "ground_state": {"method": "r²SCAN+rVV10", "program": "dft", "energy_above_hull_meV_per_atom": 64, "band_gap_eV": 0.86, "magnetic_order": "none"}, "notes_on_the_results": {"notes": ["Spin–orbit coupling doesn't change the gap in r²SCAN on this structure, and so is taken not to change HSE06's.", "The remaining notes are on the crystal's structure and ground state.", "The crystal's relaxation moved far from the starting structure.", "The crystal lies 64 meV per atom above another structure of this formula, one from Alexandria in space group C2/c."]}, "run_times": {"this_property": ["HSE06 single point with band energies (8 atoms, 100 k-points, bands at 2 k-points): 20 s on 16 vCPUs (AMD EPYC).", "r²SCAN single point, 2 runs (8 atoms): 5 s (54 k-points) and 10 s (6×6×6 k-mesh) on 4 vCPUs (AMD EPYC).", "r²SCAN single point with band energies, 2 runs (8 atoms, 5×5×5 k-mesh): 7 s (bands at 18 k-points) and 19 s (bands at 103 k-points) on 4 vCPUs (AMD EPYC).", "r²SCAN+SOC single point with band energies (8 atoms, 100 k-points, with a search for the band edges over many further k-points): 11 s on 16 vCPUs (AMD EPYC).", "Together these used 11 vCPU-minutes.", "Of these, the runs added for a study of the band edges with spin–orbit coupling (methods run: r²SCAN, r²SCAN+SOC) used 5.7 vCPU-minutes.", "A calculation may also rest on runs that weren't added for it."]}}